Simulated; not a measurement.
{"formula": "KAg3S2", "space_group": "Fd-3m", "property": "band gap under pressure", "method": {"name": "r²SCAN, from cells of slightly less and more volume with the shape and atoms relaxed, at 0 K", "program": "dft", "known_error": "In our tests of r²SCAN on nine mostly stiff crystals without moments, the gap's dE/d ln V was on average 1.0 eV from the measured one and its dE/dP 7 meV per GPa, though a soft crystal's error per GPa can be many times that."}, "notes": ["The remaining notes are on the crystal's structure and ground state.", "r²SCAN puts Cu's and Ag's filled d levels too high, so such a compound's gap is typically 0.6 to 1.1 eV too narrow, and can close."], "caution": "Some of these results are doubtful; see the notes after them.", "values": {"gap_slope_with_pressure_meV_per_GPa": 26.8, "gap_slope_with_log_volume_eV": -0.65, "least_direct_gap_slope_with_log_volume_eV": -0.65, "hydrostatic_bulk_modulus_GPa": 24.1}, "structure": {"origin_choice": 2, "cell": {"a": 13.109}, "sites": [["K", "16c", 0, 0, 0], ["Ag", "48f", 0.4634, 0.125, 0.125], ["S", "32e", 0.2448, 0.2448, 0.2448]], "relaxed_in": "r²SCAN", "starting_structure": "a calculated one from the Materials Project"}, "ground_state": {"method": "r²SCAN", "program": "dft", "energy_above_hull_meV_per_atom": 17, "band_gap_eV": 1.77, "magnetic_order": "none"}, "notes_on_the_results": {"notes": ["With 2% less and more volume (steps of 0.02 in ln V), and the shape and atoms relaxed, the pressure changes by +0.51 and −0.45 GPa, which is a bulk modulus of 24.1 GPa.", "The r²SCAN gap changes by +14 meV when squeezed and by −12 meV when stretched, so dE/d ln V is −0.65 eV and dE/dP is 26.8 meV per GPa.", "The gap stays direct, so the least direct gap has nearly the same slope.", "In this method a strain lowers the structure's energy, so it is mechanically unstable, and these results are for it with its symmetry kept.", "A slope of under 1 eV in the volume is within the method's error, so even its sign is unsure."]}, "run_times": {"this_property": ["r²SCAN relaxation in a fixed cell, 3 runs (24 atoms, 4×4×4 k-mesh): from 9 s (2 steps) to 13 s (4 steps) on 16 vCPUs (AMD EPYC), summing to 35 s.", "r²SCAN single point with band energies, 3 runs (24 atoms, 16 k-points, bands at 8 k-points): 17 to 21 s each on 4 vCPUs (AMD EPYC), summing to 56 s.", "Together these used 13 vCPU-minutes."]}}